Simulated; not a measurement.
{"formula": "SrCu3Au2", "space_group": "P6/mmm", "property": "Bader charges", "method": {"name": "r²SCAN, with Bader's analysis of the density", "program": "our DFT code", "known_error": "In our tests on over 100 crystals, our DFT code's and VASP's mean charges of an element differed by 0.01 e in the median, and by about 0.3 e at most, in perchlorates, where our DFT code's match a calculation with all the electrons."}, "notes": ["A Bader charge is not an oxidation state: in a salt it's usually smaller, and in an alloy it also counts how the atoms share the space.", "Our own script averages the atoms' charges, and gives any maximum of the density on a bond between two like atoms of a non-metal or metalloid to those atoms.", "Electrons between the atoms, as in an electride, count as an atom's unless the density has a maximum there.", "The values leave out spin–orbit coupling."], "structure": {"cell": {"a": 5.438, "c": 4.215}, "sites": [["Sr", "1a", 0, 0, 0], ["Cu", "3g", 0.5, 0, 0.5], ["Au", "2c", "1/3", "2/3", 0]], "relaxed_in": "r²SCAN", "starting_structure": "a calculated one from the Open Quantum Materials Database"}, "values": {"mean_charges_e": {"Sr": 1.42, "Cu": 0.02, "Au": -0.73}, "mean_basin_volumes_Å3": {"Sr": 18.1, "Cu": 15.5, "Au": 21.7}}, "ground_state": {"method": "r²SCAN", "program": "our DFT code", "energy_above_hull_meV_per_atom": 96, "magnetic_order": "none"}, "run_times": {"this_property": ["Our DFT code, r²SCAN single point with Bader charges (6 atoms, 972 k-points): 18 s on 4 vCPUs (Intel Xeon)."]}}